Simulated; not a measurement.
{"formula": "C16H12O3", "space_group": "P-1", "property": "orbital make-up of the electronic states", "method": {"name": "r²SCAN+rVV10, with Löwdin's projections of the states", "program": "our DFT code", "known_error": "In our tests on 61 crystals, our DFT code and VASP agreed within 0.05 eV on a centre and 1 point on a share nine times in ten, but another choice of orbitals often changes a share by 10 to 60% of itself, and typically moves a centre by 0.1 eV, or by 0.3 for an early metal's d and 0.7 for a metal's p."}, "notes": ["Our DFT code projects the states on free atoms' orbitals, made orthogonal by Löwdin's method, and our own script averages over energy, so counts and shares are approximate.", "A shell's centre is the mean energy of the middle 80% of its filled states, over all its element's atoms, and its marks are the means around their 10% and 90% points. Its count includes its share of the bonds, so a formally empty shell has one too.", "What a shell has below the lowest energy that is counted, as in the 2s bands of N, O and F, is left out, so its count can be short.", "Energies are from the valence-band top, and states are counted down to −12 eV. A shell may have gaps between its marks, so its centre is a mean and needn't be a level. Weight in a distant band can pull a mark far out, and the centre too.", "The shares of the highest filled and the lowest empty state are means over any states that are degenerate with them. Those within 0.3 eV can differ, since a flatter band nearby can outweigh that state.", "The rest of the states lies in shells that aren't named, such as most elements' outer s, or in no orbital, as between the atoms.", "The remaining notes are on the crystal's structure and ground state.", "In a crystal of molecules, the gap in r²SCAN+rVV10 was typically 35 to 45% narrower than by G₀W₀ in our tests."], "values": {"filled_shells": {"C 2p": {"electrons_per_atom": 2.7, "centre_eV": -4.97, "lower_mark_eV": -9.6, "upper_mark_eV": -1.1}, "H 1s": {"electrons_per_atom": 0.7, "centre_eV": -5.6, "lower_mark_eV": -9.8, "upper_mark_eV": -3.2}, "O 2p": {"electrons_per_atom": 4.4, "centre_eV": -4.23, "lower_mark_eV": -8.7, "upper_mark_eV": -0.8}}, "shares_within_0.3_eV_of_the_valence_band_top_percent": {"C 2p": 66, "O 2p": 31, "H 1s": 1, "the rest": 2}, "shares_within_0.3_eV_of_the_conduction_band_bottom_percent": {"C 2p": 75, "O 2p": 20, "H 1s": 1, "the rest": 4}, "shares_of_the_highest_filled_state_percent": {"C 2p": 62, "O 2p": 34, "H 1s": 1, "the rest": 3}, "shares_of_the_lowest_empty_state_percent": {"C 2p": 75, "O 2p": 19, "H 1s": 1, "the rest": 4}}, "structure": {"cell": {"a": 7.417, "b": 8.481, "c": 10.049, "alpha": 80.12, "beta": 77.42, "gamma": 68.03}, "sites": [["C", "2i", 0.0133, 0.3868, 0.1892], ["C", "2i", 0.0547, 0.1877, 0.0315], ["C", "2i", 0.1339, 0.2458, 0.1186], ["C", "2i", 0.1393, 0.7283, 0.9883], ["C", "2i", 0.1449, 0.0925, 0.652], ["C", "2i", 0.1663, 0.2255, 0.5554], ["C", "2i", 0.1801, 0.5257, 0.8321], ["C", "2i", 0.2029, 0.9277, 0.6144], ["C", "2i", 0.2452, 0.1964, 0.4194], ["C", "2i", 0.2548, 0.5835, 0.921], ["C", "2i", 0.2708, 0.3413, 0.3137], ["C", "2i", 0.2787, 0.8981, 0.4788], ["C", "2i", 0.299, 0.0314, 0.3808], ["C", "2i", 0.3455, 0.164, 0.1389], ["C", "2i", 0.3432, 0.4615, 0.3633], ["C", "2i", 0.3641, 0.0017, 0.2353], ["H", "2i", 0.0823, 0.1182, 0.7574], ["H", "2i", 0.1205, 0.3518, 0.5879], ["H", "2i", 0.1486, 0.0768, 0.9779], ["H", "2i", 0.2006, 0.7726, 0.057], ["H", "2i", 0.1873, 0.8247, 0.6909], ["H", "2i", 0.2405, 0.5201, 0.4516], ["H", "2i", 0.2694, 0.4129, 0.7798], ["H", "2i", 0.3199, 0.7731, 0.4444], ["H", "2i", 0.3527, 0.562, 0.2813], ["H", "2i", 0.4053, 0.5153, 0.9367], ["H", "2i", 0.4445, 0.1355, 0.0414], ["H", "2i", 0.4881, 0.3922, 0.3915], ["O", "2i", 0.0798, 0.4475, 0.2783], ["O", "2i", 0.4021, 0.2783, 0.1958], ["O", "2i", 0.4148, 0.8626, 0.1922]], "relaxed_in": "r²SCAN+rVV10", "starting_structure": "a measured one from the Crystallography Open Database"}, "ground_state": {"method": "r²SCAN+rVV10", "program": "our DFT code", "energy_above_hull_meV_per_atom": 217, "magnetic_order": "none"}, "notes_on_the_results": {"notes": ["The remaining notes are on the crystal's structure and ground state.", "Its volume ends 6% smaller than in the measured structure from which it began. The calculation leaves out thermal and zero-point expansion."]}, "run_times": {"this_property": ["Our DFT code, r²SCAN+rVV10 single point with density of states (62 atoms, 48 k-points, 336-point k-mesh for the density of states): 2.9 min on 16 vCPUs (Intel Xeon)."]}}